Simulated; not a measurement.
{"property": "formation energy and charge levels of a defect in a 2D semiconductor or insulator", "host": "monolayer WSSe (Janus 2H)", "formula": "WSSe", "defect": "O on a site of Se", "symbol": "O_Se", "series": ["Atoms on a site of Se, in monolayer WSSe, with what is put in changing", "Monolayers with O on the site of an anion, with the host changing"], "method": "Plane-wave PAW DFT in our DFT code, on a free-standing monolayer that repeats only in its plane, with no symmetry and no vibrations. r²SCAN+rVV10 made 56 rough relaxations in a cell of 48 sites at one k-point, from different sites, remade bonds, random moves and net spins, and from the lowest neutral shapes among 120 relaxations in the learned potential PET-MAD and in another. r²SCAN+rVV10 relaxed the lowest few at each charge in the main cell of 108 sites at Γ, and HSE06, which has no dispersion here, relaxed the lowest few of those, and each charge's shape at the next. r²SCAN+rVV10 also tried HSE06's lowest. rev-vdW-DF2 relaxed only r²SCAN+rVV10's lowest, or failing that HSE06's. Each of these three functionals has its own lattice, which is held. Forces were brought under 0.025 eV/Å. The charges from −2 to +2 were tried. The screened hybrid is a single point on HSE06's structure. It is r²SCAN with a share of exact exchange that follows the sheet's calculated screening, from 7% at short range to 100% at long range. Spin–orbit coupling is only in the values that name it, which are single points with any moment along the normal. Each listed charge's lowest state in the main cell was tested by our DFT code's search for lower electronic states. A charged cell is corrected to a lone defect by our own form of the dielectric-slab correction (after Komsa and others, Phys. Rev. X 4, 031044), with r²SCAN+rVV10's static polarisabilities and the far atoms' potentials. The large cell has 243 sites.", "lab_check_and_known_error": "This kind missed its lab check for levels, sites and ionisation energies, and passed it for the type of doping. The levels were measured by tunnelling in Mo and W dichalcogenides on substrates, while these sheets are free, and are themselves uncertain by 0.1 to 0.35 eV. With spin–orbit shifts added, HSE06's one-electron levels missed 21 measured depths by 0.30 eV on average (14% of the gap, against a mark of 10%), mostly by being shallower, and ordered 87% of clearly different pairs rightly. Its charge transition levels missed 12 by 0.29 eV (15%), the screened hybrid's by 0.27 (14%), and both ordered only 55% rightly. HSE06 had the measured type of doping in 24 of 26 cases, and the site, shape or spin in 10 of 14, some of them measured on thicker crystals, and two hosts' ionisation energies missed by 3% on average. Before doubtful measurements were set aside those were 25 of 29, 10 of 15 and, for three hosts, 6%. No formation energy was checked against a measurement. In r²SCAN+rVV10, and mostly in Mo and W dichalcogenides, a cell about twice as large moved formation energies and levels by 0.02 eV on average (under 1% of the mean energy or gap), though a shallow carrier's can move by 0.2. In that functional VASP repeated 49 formation energies to 0.02 eV on average (0.7% of their mean size), and 99 levels to under 0.01 eV (0.3% of the gap). In 59 cases from across this kind, a search with three times the starts found an HSE06 state that was over 0.1 eV lower (4% of a typical gap) at 10 of 195 charges, by up to 0.85 eV, though at none in a Mo or W dichalcogenide.", "definitions": "A defect counts as named while its guests stay near their sites and no other atom leaves its own by most of a bond. Other defects of the same atoms, such as swaps, weren't searched in full. Charge transition levels are thermodynamic, between the lowest shapes and spins found at each charge, and include the weakly screened energy of charging a sheet in vacuum. Of the band gaps, only the screened hybrid's and G₀W₀'s have that energy too, so a level just beyond another method's edge (a negative depth) can be inside a free sheet's gap. The screened hybrid's depths can be a few tenths of an eV too large, as its gap is mostly wider than G₀W₀'s and lacks spin–orbit coupling. A substrate or a dielectric would narrow the gap, and make donors and acceptors shallower. A carrier spreads over the cell if its mean weight on the outer half of the atoms is over 60% of that on all. A charge that is only such a carrier isn't counted, and a method that doesn't hold a charge has no value for its levels. A defect that is positive at mid-gap acts as a donor, and one that is negative as an acceptor, while a neutral one may still be a deep trap. There two charges are given where a level lies within 0.1 eV, and a neutral defect's spread carrier counts as given up. The screening length is 2π times the in-plane polarisability. One-electron levels are Kohn–Sham eigenvalues above that method's valence band, aligned by the far atoms with no charge correction. They're among the ten bands on either side of the last filled one, less those that spread over the cell. Without spin or spin–orbit coupling each holds two electrons. HSE06's solid reservoirs have r²SCAN+rVV10's cells, which are scaled to its own minimum unless they hold layers, chains or molecules. In a limit that is rich in one of the host's elements, the monolayer sets the other's, and no further compound is considered. A method in which the monolayer is unstable against its elements has no such limits. Heights count from the bent sheet, and nearest atoms are in Å from the defect's middle, with z along the normal. Moments are Hirshfeld's. A small v is a vacancy.", "notes": ["At the charge +2, r²SCAN+rVV10 didn't hold a further hole at the defect.", "At the charge +1, HSE06 didn't hold a further hole at the defect.", "At the charge -1, r²SCAN+rVV10 didn't hold a further electron at the defect.", "At the charge -2, r²SCAN+rVV10 didn't hold a further electron at the defect."], "host_values": {"vacuum": "Energies count from the mean of the two faces' vacuum levels. In HSE06 that of the S face, at positive z, lies 0.74 eV above the Se face's.", "lattice_constants_Å": {"HSE06": [3.222], "r²SCAN+rVV10": [3.234], "rev-vdW-DF2": [3.238]}, "bonds_in_HSE06_Å": {"W–S": [2.41], "W–Se": [2.52]}, "band_gap_eV": {"HSE06": 2.24, "screened hybrid": 2.76, "r²SCAN+rVV10": 1.85, "rev-vdW-DF2": 1.74, "r²SCAN+rVV10 with spin–orbit coupling": 1.58, "G₀W₀ from r²SCAN, on HSE06's structure": 2.54}, "valence_band_from_the_vacuum_eV": {"HSE06": -5.82, "screened hybrid": -6.12, "r²SCAN+rVV10": -5.67, "rev-vdW-DF2": -5.64, "r²SCAN+rVV10 with spin–orbit coupling": -5.43}, "static_screening_length_in_r²SCAN+rVV10_Å": 41.2, "formation_energy_eV_per_formula_unit": {"HSE06": -2.31, "r²SCAN+rVV10": -2.05, "rev-vdW-DF2": -1.95}}, "formation_energy_when_neutral_eV": {"from O₂ gas and solid Se (P3_121)": {"HSE06": -1.65, "r²SCAN+rVV10": -2.05, "rev-vdW-DF2": -2.1, "r²SCAN+rVV10 in the large cell": -2.07}}, "charge_with_the_Fermi_level_at_mid_gap": {"HSE06": "0", "screened hybrid": "0", "r²SCAN+rVV10": "0", "rev-vdW-DF2": "0"}, "charges_stable_within_the_gap": {"HSE06": [0], "screened hybrid": [0]}, "charge_transition_levels": [], "agreement_of_the_methods": "HSE06, r²SCAN+rVV10 and rev-vdW-DF2 agree on the sign of the formation energy from the elements, and span 0.45 eV, or 21% of the largest. HSE06, screened hybrid, r²SCAN+rVV10 and rev-vdW-DF2 agree on its charge at mid-gap.", "states": [{"charge": 0, "method": "HSE06", "net_spin_μB": 0, "structure": "One O lies 0.68 Å inwards from a site of Se, with 3 W at 2.05 Å.", "Bader_charges_e": ["O -1.16"], "one_electron_levels_in_the_gap_eV": {"HSE06": [], "r²SCAN+rVV10 with spin–orbit coupling": []}, "nearest_atoms": ["O 0.00 0.00 -0.86", "W 0.00 -1.76 0.20", "W -1.53 0.88 0.19", "W 1.52 0.88 0.20", "S 0.00 0.00 1.85", "Se -3.13 0.00 -1.55", "Se -1.56 -2.71 -1.55", "Se -1.57 2.71 -1.55", "Se 1.57 2.71 -1.55", "Se 1.56 -2.71 -1.55", "Se 3.13 0.00 -1.55", "W 0.00 3.70 0.14", "W -3.21 -1.85 0.13", "W 3.20 -1.85 0.14"]}], "run_times": ["r²SCAN+rVV10 single point in our DFT code (48 atoms): 16 s on 4 vCPUs (AMD EPYC).", "r²SCAN+rVV10 rough relaxations of the search, up to eight in turn, in our DFT code, 14 runs (48 atoms): 50 to 1,820 s each on 4 vCPUs (AMD EPYC, Intel Xeon).", "relaxations with a learned potential, and not DFT (48 atoms): 10 s on one shared H100.", "relaxations with the learned potential PET-MAD, and not DFT (48 atoms): 120 s on 16 vCPUs (AMD EPYC).", "r²SCAN+rVV10 single point in our DFT code, 3 runs (108 atoms): 36 to 44 s each on 16 vCPUs (AMD EPYC).", "r²SCAN+rVV10 relaxation in our DFT code, 6 runs (108 atoms): 52 to 241 s each on 16 vCPUs (AMD EPYC, Intel Xeon).", "HSE06 single point in our DFT code (108 atoms): 11 s on one H200.", "HSE06 relaxation in our DFT code (108 atoms): 12 s on one H200.", "HSE06 relaxation in our DFT code (108 atoms): 25 s on one H100.", "HSE06 search for a lower electronic state in our DFT code (108 atoms): 59 s on one H200.", "r²SCAN+rVV10 search for a lower electronic state in our DFT code (108 atoms): 675 s on 16 vCPUs (Intel Xeon).", "screened hybrid single point in our DFT code (108 atoms): 29 s on one H200.", "screened hybrid single point with a search for a lower electronic state in our DFT code (108 atoms): 46 s on one H200.", "rev-vdW-DF2 single point in our DFT code (108 atoms): 94 s on 16 vCPUs (Intel Xeon).", "rev-vdW-DF2 relaxation with a search for a lower electronic state in our DFT code (108 atoms): 61 s on 16 vCPUs (AMD EPYC).", "r²SCAN+rVV10 spin–orbit single point in our DFT code (108 atoms): 13 s on one H200.", "r²SCAN+rVV10 spin–orbit single point with a search for a lower electronic state in our DFT code (108 atoms): 19 s on one H200.", "r²SCAN+rVV10 single point in our DFT code (243 atoms): 19 s on one H200.", "r²SCAN+rVV10 relaxation in our DFT code (243 atoms): 18 s on one H200."]}